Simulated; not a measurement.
{"material": "amorphous Sn₅₈In₄₂ oxide", "family": "amorphous oxide semiconductors", "design": {"base": "In", "second": "Sn", "second_percent": 58, "third": null, "third_percent": 0, "fourth": null, "fourth_percent": 0}, "nominal_atomic_percent": {"In": 15.05, "O": 64.16, "Sn": 20.79}, "method": "One cell of this glass, which learned potentials quenched from the melt and DFT then relaxed. One cell's values scatter about the glass's. Springs kept the hot anions from pairing. So fast a quench leaves more disorder than a real glass has, and the composition may really crystallise or unmix. VASP then calculated the cells in r²SCAN+rVV10 at one k-point, without spin. A cell counts as relaxed if no force is over 0.15 eV/Å. A learned potential proposes how the ions follow a strain or a field, and directions in which it slides are pinned. That can leave one cell's modulus a fifth too high. The moduli are Voigt's averages, an upper bound. Neighbours are counted within 1.32 times the cation's usual distance to its three nearest anions, and their means are over the cations. The mean bond length averages each kind of bond's median. The formation energy is from the elements' crystals and molecules, whose runs had their own cutoff and k-meshes, with no correction. The electrons' responses are plain r²SCAN's. The spectrum is of independent electrons on a finer mesh, with the empty bands raised by HSE06's shift. Tauc's line is fitted where α is 30,000 to 200,000 per cm, and no gap is given where it ends well below the cells' lowest transitions. The index is at 633 nm, from ε∞ in a finite field, with that spectrum's dispersion.", "check_against_measurements": {"summary": "Against measurements on dense films and bulk glasses of oxides and oxynitrides, this method's mean error, and its root-mean-square error in a change, were: density 1% low and 5% (45 cases); Young's modulus 18% low and 21% (29 cases); index 1% high and 3% (34 cases); dielectric constant κ 3% low and 37% (76 cases); Tauc gap 13% low and 23% (31 cases, and 1 with no value). Over amorphous materials of all sorts, they were 1% high and 2% for 50 bond lengths, and 1% high and 13% for 53 coordination numbers. No formation energy or thermal conductivity was compared.", "properties": {"density": {"bar": "met", "least_change_taken_as_resolved": "12%"}, "Young's modulus": {"bar": "missed, with an error in a change of 21% (23% among films), against a bar of 11% and 64% for predicting no change", "least_change_taken_as_resolved": "26%"}, "refractive index": {"bar": "missed, with an error in a change of 4.1% among films, against a bar of 3.5% and 19% for predicting no change", "least_change_taken_as_resolved": "7%"}, "dielectric constant κ": {"bar": "missed, with an error in a change of 37% (45% among films), against a bar of 15% and 90% for predicting no change", "least_change_taken_as_resolved": "57%"}, "mean bond length": {"bar": "missed, with an error in a change of 2.7% among films, against a bar of 2% and 22% for predicting no change", "least_change_taken_as_resolved": "4%"}, "mean coordination number": {"bar": "missed, with an error in a change of 13% (15% among films), against a bar of 10% and 69% for predicting no change", "least_change_taken_as_resolved": "17%"}}}, "atoms_in_the_cell": {"In": 16, "O": 66, "Sn": 21}, "density_g_per_cm3": 6.771, "youngs_modulus_gpa": 141.72, "mean_coordination": 5.919, "mean_bond_length_angstrom": 2.112, "formation_energy_ev_per_atom": -1.774, "bulk_modulus_gpa": 121.161, "shear_modulus_gpa": 54.297, "failures": [], "structure_from_the_learned_potential": {"cubic_cell_side_angstrom": 10.991, "positions_angstrom": {"In": [[1.985, 9.268, 1.907], [10.024, 9.095, 8.082], [7.265, 7.458, 8.72], [8.313, 4.186, 3.809], [6.945, 9.576, 5.905], [4.561, 10.912, 10.523], [2.056, 8.787, 9.534], [4.38, 5.662, 9.563], [2.733, 2.111, 2.126], [8.814, 4.061, 8.98], [7.776, 5.503, 0.792], [3.146, 4.067, 4.613], [7.421, 0.755, 8.314], [8.257, 9.613, 0.268], [1.797, 3.632, 9.365], [6.514, 2.09, 5.514]], "O": [[7.836, 9.796, 2.396], [8.017, 0.406, 6.142], [8.981, 4.067, 1.911], [9.74, 5.237, 10.635], [8.072, 5.678, 7.924], [10.891, 3.776, 8.404], [8.859, 10.532, 9.257], [6.378, 6.675, 10.491], [4.197, 6.276, 4.94], [4.942, 1.087, 6.582], [4.176, 7.879, 9.477], [6.536, 8.017, 4.636], [6.865, 2.68, 7.486], [8.76, 7.557, 1.215], [1.25, 1.607, 9.643], [8.955, 2.018, 9.083], [7.406, 5.269, 5.407], [0.402, 1.72, 6.625], [1.679, 4.261, 0.444], [5.628, 8.139, 2.304], [0.473, 8.653, 3.231], [1.782, 4.61, 6.19], [7.125, 3.973, 10.521], [6.192, 9.529, 10.772], [7.186, 5.856, 2.737], [1.003, 8.308, 0.269], [10.063, 10.661, 0.674], [2.883, 2.487, 7.816], [4.293, 3.524, 9.966], [9.318, 2.846, 5.531], [4.373, 1.477, 0.953], [4.682, 9.364, 5.732], [9.248, 7.489, 4.289], [5.202, 4.794, 7.937], [3.673, 3.995, 2.508], [2.399, 5.546, 8.788], [3.5, 9.391, 0.468], [10.543, 5.81, 7.001], [5.949, 0.156, 4.233], [1.664, 5.305, 3.584], [7.099, 1.226, 0.874], [3.24, 1.873, 4.166], [5.708, 7.293, 7.279], [2.591, 8.167, 7.457], [0.211, 6.118, 1.688], [9.134, 1.043, 3.4], [10.369, 2.194, 0.543], [1.649, 0.344, 1.599], [3.961, 6.211, 0.515], [6.921, 2.62, 3.593], [6.33, 9.771, 7.954], [0.396, 7.543, 8.814], [4.939, 3.703, 5.68], [10.092, 5.118, 4.643], [0.571, 10.367, 8.826], [10.467, 9.996, 6.174], [5.66, 1.355, 9.414], [0.695, 2.767, 2.668], [0.429, 0.286, 4.096], [3.0, 7.451, 2.614], [3.374, 10.451, 8.769], [3.062, 9.711, 3.851], [9.0, 8.091, 9.78], [1.0, 7.529, 5.491], [8.424, 8.208, 6.951], [2.309, 10.698, 6.19]], "Sn": [[10.352, 0.882, 9.995], [4.851, 2.776, 7.92], [7.237, 0.735, 2.767], [8.907, 6.426, 6.075], [1.808, 0.755, 7.849], [5.611, 5.591, 6.173], [1.453, 6.485, 7.263], [3.945, 0.235, 5.028], [5.012, 7.977, 0.419], [4.459, 8.899, 7.7], [9.935, 0.875, 5.404], [2.622, 5.578, 1.831], [0.168, 6.676, 3.749], [10.932, 3.79, 6.376], [10.791, 0.932, 2.192], [1.076, 9.536, 4.989], [10.819, 4.031, 1.265], [7.667, 7.808, 2.978], [10.444, 7.128, 10.886], [5.816, 2.606, 0.073], [4.447, 8.032, 3.979]]}}, "structure_relaxed_by_dft": {"cubic_cell_side_angstrom": 10.972, "positions_angstrom": {"In": [[1.972, 9.26, 1.903], [10.004, 9.075, 8.065], [7.241, 7.466, 8.71], [8.291, 4.182, 3.796], [6.932, 9.561, 5.887], [4.557, 10.89, 10.511], [2.056, 8.771, 9.52], [4.377, 5.656, 9.547], [2.726, 2.122, 2.12], [8.793, 4.048, 8.948], [7.754, 5.498, 0.785], [3.153, 4.067, 4.608], [7.414, 0.751, 8.299], [8.246, 9.601, 0.268], [1.797, 3.623, 9.345], [6.525, 2.115, 5.505]], "O": [[7.818, 9.768, 2.394], [8.003, 0.406, 6.127], [8.959, 4.079, 1.901], [9.731, 5.221, 10.602], [8.042, 5.678, 7.914], [10.872, 3.774, 8.376], [8.844, 10.506, 9.243], [6.362, 6.66, 10.477], [4.168, 6.278, 4.954], [4.952, 1.094, 6.568], [4.173, 7.874, 9.458], [6.523, 7.979, 4.64], [6.863, 2.693, 7.488], [8.757, 7.524, 1.22], [1.253, 1.603, 9.633], [8.957, 2.01, 9.045], [7.397, 5.254, 5.398], [0.403, 1.718, 6.605], [1.684, 4.228, 0.451], [5.609, 8.133, 2.309], [0.46, 8.639, 3.224], [1.793, 4.609, 6.193], [7.112, 3.958, 10.499], [6.185, 9.511, 10.766], [7.146, 5.839, 2.734], [0.993, 8.299, 0.27], [10.056, 10.631, 0.678], [2.886, 2.478, 7.796], [4.282, 3.516, 9.964], [9.286, 2.836, 5.527], [4.372, 1.465, 0.971], [4.671, 9.349, 5.719], [9.229, 7.466, 4.284], [5.131, 4.778, 7.898], [3.694, 3.996, 2.497], [2.382, 5.549, 8.798], [3.492, 9.376, 0.473], [10.522, 5.809, 6.98], [5.925, 0.138, 4.206], [1.668, 5.287, 3.588], [7.099, 1.214, 0.863], [3.213, 1.878, 4.166], [5.687, 7.277, 7.271], [2.591, 8.149, 7.438], [0.23, 6.101, 1.679], [9.113, 1.023, 3.396], [10.332, 2.186, 0.543], [1.653, 0.357, 1.584], [3.936, 6.21, 0.51], [6.905, 2.608, 3.564], [6.321, 9.753, 7.943], [0.392, 7.521, 8.799], [4.961, 3.702, 5.627], [10.086, 5.089, 4.621], [0.571, 10.344, 8.809], [10.45, 9.976, 6.162], [5.659, 1.354, 9.408], [0.68, 2.766, 2.678], [0.435, 0.287, 4.089], [2.984, 7.435, 2.617], [3.371, 10.444, 8.751], [3.055, 9.704, 3.836], [8.983, 8.07, 9.765], [1.013, 7.515, 5.481], [8.403, 8.206, 6.934], [2.315, 10.68, 6.181]], "Sn": [[10.338, 0.874, 9.977], [4.85, 2.759, 7.922], [7.218, 0.722, 2.757], [8.882, 6.423, 6.072], [1.809, 0.754, 7.836], [5.604, 5.582, 6.157], [1.453, 6.47, 7.256], [3.944, 0.247, 5.014], [4.997, 7.963, 0.425], [4.449, 8.894, 7.683], [9.915, 0.871, 5.39], [2.613, 5.564, 1.829], [0.171, 6.659, 3.746], [10.919, 3.787, 6.351], [10.775, 0.926, 2.19], [1.083, 9.519, 4.979], [10.797, 4.016, 1.259], [7.652, 7.786, 2.974], [10.424, 7.109, 10.864], [5.801, 2.602, 0.089], [4.428, 8.018, 3.977]]}}, "run_times": ["melt and quench on the learned potential PET-MAD-S 1.6 (with VASP's single points, to correct its pressure), 2 runs (103 atoms): 3,808 to 4,424 s each on 16 vCPUs (AMD EPYC).", "r²SCAN+rVV10 relaxation in VASP, 6 runs (98 to 103 atoms): 536 to 5,241 s each on 16 vCPUs (AMD EPYC, Intel Xeon).", "r²SCAN response to a field in VASP, 4 runs (98 to 103 atoms): 2,115 to 4,282 s each on 16 vCPUs (AMD EPYC).", "r²SCAN+rVV10 force constants in VASP, 4 runs (98 to 103 atoms): 795 to 1,178 s each on 16 vCPUs (AMD EPYC, Intel Xeon).", "r²SCAN+rVV10 elastic constants in VASP, 6 runs (98 to 103 atoms): 1,400 to 2,869 s each on 16 vCPUs (AMD EPYC, Intel Xeon).", "HSE06 levels in VASP, 4 runs (98 to 103 atoms): 248 to 656 s each on 16 vCPUs (AMD EPYC, Intel Xeon).", "r²SCAN optical spectrum in VASP, 4 runs (98 to 103 atoms): 1,188 to 2,896 s each on 16 vCPUs (AMD EPYC, Intel Xeon).", "melt and quench on the learned potential PET-MAD-S 1.6, 2 runs (98 atoms): 6,487 to 17,999 s each on 4 vCPUs (AMD EPYC).", "melt and quench on the learned potential PET-MAD-S 1.6, 2 runs (103 atoms): 4,149 to 4,386 s each on 16 vCPUs (AMD EPYC, Intel Xeon)."]}